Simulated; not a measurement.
{"fragment": "SiH2SiH2", "formula": "Si2H4", "face": "tetragonal WSi₂(112)", "about": "Part of a network of reactions for the thermal atomic layer deposition of WSi2 on itself. The slab was cut from the crystal at rev-vdW-DF2's lattice (a = 3.226, c = 7.858 Å), and is 8.4 Å thick, with its lowest 57% of atoms held and Si outermost. In rev-vdW-DF2 it had the lowest surface energy of 19 endings of 9 low-index faces that aren't polar, each in its smallest cell, at chemical potentials midway between those of the film's equilibria with its two neighbouring solids. In rev-vdW-DF2's tests of this slab with Cl, CO and an adatom, a finer k-mesh than the energies' moved an energy of adsorption by up to 0.005 eV (0.3%), a wider cell (where the site was the same) by 0.04 eV (2.4%), and more held layers by 0.09 eV (5.5%), where the percentages are of those energies' mean size. Its outer atoms shift off their symmetric places, in patterns that lie within 0.02 eV a cell of one another. The film is taken to be this form of the crystal, though it may grow in another, or be amorphous.", "method": "Plane-wave PAW DFT. rev-vdW-DF2 made the structures and vibrations, from starts that learned potentials proposed, and r²SCAN+rVV10, optB88-vdW and RPBE are single points on those structures. optB88-vdW is close kin to rev-vdW-DF2, so their agreement shows little, and RPBE has no dispersion, so it binds large fragments too weakly. A star marks what is adsorbed. Each fragment is alone in its cell on a clean face, where a film that grows is crowded and rough. Energies are electronic, with no zero-point energy unless they say so. The slab is W24Si60, with its lowest 48 atoms held, in a cell of 1.24 nm² by 25 Å, with a dipole correction. Its k-mesh is 2×2 shifted for structures and 3×3 for energies, which are extrapolated from a Gaussian smearing of 0.2 eV. Each energy had a search for lower electronic states. rev-vdW-DF2's also tested for a magnet, and the other methods have spin only where it found one. Free molecules and solids were relaxed in rev-vdW-DF2 too, in cells and meshes of their own, and each method has one cutoff for them and the slab. Atoms count as bonded within 1.22 times the sum of their covalent radii plus 0.1 Å, and hollows of different stacking aren't told apart. Wavenumbers are with the slab held still, so by the reduced mass the stretch of a bond to one of its atoms is too low, by up to about half where that atom is much the lighter.", "search": "The learned potential PET-MAD relaxed 40 starts, which were made by docking it at random sites. It then tried 16 changes to the lowest. Another learned potential relaxed 96 more starts. DFT relaxed 5 of the proposed structures.", "known_errors": ["Against 9 binding energies of H, O and small molecules on Ru, Rh and Ir, derived from measurements, the mean absolute error was 0.33 eV (29% of the mean size) in rev-vdW-DF2, 0.49 (43%) in r²SCAN+rVV10, 0.33 (29%) in optB88-vdW and 0.29 (25%) in RPBE. In rev-vdW-DF2, all of them were too strong. RPBE's error is mostly that of NH₃ and two alkanes, which it binds too weakly or not at all. In rev-vdW-DF2, 7 differences between them of over 0.2 eV (0.61 on average) were 25% off, and 100% had the right sign. So rev-vdW-DF2 missed our pass mark (0.2 eV and 25%, with differences under 50% off and 85% right in sign). Trends between faces are barely tested. No measured case had a halogen, a precursor or a large ligand, or was on Mo or a compound.", "A random 75 early fragments were searched again, about three times as hard and from another seed. In rev-vdW-DF2 that found a state over 0.1 eV lower (3% of a mean formation energy) in 6 of them, by at most 0.8 eV. The larger ones among them had had about 50 to 65 starts on PET-MAD, where later ones have 112."], "first_starts_that_became_something_else_on_PET-MAD": {"SiH2SiH* + H*": 2, "2 SiH2*": 1}, "formation_energy_eV": {"reaction": "2 SiH4(g) → SiH2SiH2* + 2 H2(g)", "rev-vdW-DF2": -1.18, "r²SCAN+rVV10": -1.24, "optB88-vdW": -1.16, "RPBE": -0.68, "range": "0.56 eV, 53% of their mean size (0.08 eV without RPBE)", "signs": "agree"}, "in_rev-vdW-DF2": {"bonded": "Si to 1 Si (×2)", "bonds_to_the_slab_Å": {"Si1–Si(s)": [2.39], "Si4–Si(s)": [2.38]}, "own_bonds_Å": {"Si1–H2": 1.5, "Si1–H3": 1.5, "Si1–Si4": 2.41, "Si4–H5": 1.5, "Si4–H6": 1.5}, "bader_charge_e": 0.07, "bader_charges_e": {"Si1": 1.31, "H2": -0.63, "H3": -0.64, "Si4": 1.31, "H5": -0.64, "H6": -0.64}, "work_function_eV": {"clean": 4.63, "with_it": 4.64}, "largest_move_of_a_slab_atom_Å": 0.25, "wavenumbers_cm-1": "57 62 110 247 287 320 387 403 549 613 640 649 876 888 2099 2105 2114 2122", "poses_and_their_eV_above_it_on_the_structures_mesh": [["Si to 1 Si (×2)", 0.0], ["Si to 1 Si (×2)", 0.12], ["Si to 3 Si and 1 W; H to 1 Si; Si to 1 Si", 0.25]], "structure_Å": "Si1 0.00 0.00 2.36; H2 -1.18 -0.52 3.11; H3 0.54 1.18 3.11; Si4 1.65 -1.75 2.34; H5 2.86 -1.29 3.10; H6 1.07 -2.93 3.06; Si(s) -0.65 0.61 0.14; Si(s) 2.25 -2.35 0.11"}, "doubts": ["Some of these results are doubtful; see the notes after them."], "notes_on_the_results": {"doubts": ["In DFT 2 of its 5 starts didn't stay whole, and the lowest of those became SiH2SiH* + H*, so this minimum may be a high and short-lived one, whose energy is no guide to how strongly the face binds it."]}, "run_times": ["a search for a fragment's poses with the learned potential PET-MAD (90 atoms): 171 s on 16 vCPUs (AMD EPYC).", "relaxations with a learned potential, and not DFT (90 atoms): 19 s on one shared H100.", "rev-vdW-DF2 relaxation of a slab, 6 runs (84 to 90 atoms): 26 to 254 s each on 16 vCPUs (AMD EPYC).", "rev-vdW-DF2 single point on a slab, with a search for lower electronic states, 3 runs (84 to 90 atoms): 16 to 222 s each on 16 vCPUs (AMD EPYC).", "r²SCAN+rVV10 single point on a slab, with a search for lower electronic states, 2 runs (84 to 90 atoms): 82 to 122 s each on 16 vCPUs (AMD EPYC).", "optB88-vdW single point on a slab, with a search for lower electronic states, 2 runs (84 to 90 atoms): 29 to 45 s each on 16 vCPUs (AMD EPYC).", "RPBE single point on a slab, with a search for lower electronic states, 2 runs (84 to 90 atoms): 19 to 38 s each on 16 vCPUs (AMD EPYC).", "rev-vdW-DF2 force constants of an adsorbate by finite differences in the DFT code (90 atoms): 491 s on 16 vCPUs (AMD EPYC)."]}